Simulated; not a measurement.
{"formula": "VB2", "space_group": "P6/mmm", "property": "the elastic constants, and the bulk, shear and Young's moduli", "method": {"name": "small strains, starting from the crystal as relaxed in revTPSS", "program": "VASP 6.6.1", "run_in": "revTPSS", "as_run": ["VASP strained the relaxed crystal, in revTPSS."], "in_general": "The cell is strained slightly along each independent direction, its atoms are relaxed, and the elastic constants are read from the stresses, in the ground state's own method and magnetic order. The moduli are Hill's means for a dense polycrystal at 0 K. They say how a perfect crystal gives at first, and nothing of when it yields or breaks. Our DFT code, VASP or ABINIT gives the forces and stresses, and our own scripts fit the constants to them. Outside our DFT code they also relax the atoms, and they correct VASP's stress for its cutoff."}, "notes": ["VASP strained the relaxed crystal, in revTPSS."], "structure": {"cell": {"a": 2.983, "c": 2.993}, "sites": [["V", "1a", 0, 0, 0], ["B", "2d", "1/3", "2/3", 0.5]], "relaxed_in": "revTPSS", "starting_structure": "a measured one from the Crystallography Open Database"}, "values": {"bulk_modulus_in_GPa": 302, "shear_modulus_in_GPa": 262, "Young's_modulus_in_GPa": 610}, "notes_on_the_results": {"notes": ["Elastic constants in GPa (atoms relaxed under strains of about 2%, x along a and y in the plane of a and b): C₁₁ = 718, C₁₂ = 122, C₁₃ = 136, C₃₃ = 518, C₄₄ = 252.", "A polycrystal, by Hill's mean: bulk modulus 302 GPa, shear modulus 262 GPa, Young's modulus 610 GPa, Poisson's ratio 0.16."]}, "run_times": {"this_calculation": ["The learned potential PET-OMat, finite-difference Hessian to precondition DFT's relaxation, 4 runs (3 atoms): 1 to 12 s each on 4 vCPUs (AMD EPYC), summing to 23 s.", "VASP, revTPSS relaxation in a fixed cell for the elastic constants, 4 runs (3 atoms, 25×25×25 k-mesh): from 45 s (1 step) to 7.8 min (3 steps) on 16 vCPUs, summing to 16 min.", "Together these used 4.3 vCPU-hours."]}}